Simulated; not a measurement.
{"formula": "CsKPdH2", "space_group": "I4mm", "property": "band gap", "method": {"name": "HSE06, without phonons or spin–orbit coupling, but for the values that name the coupling", "program": "dft", "known_error": "In our tests on nine compounds of Pd, Pt or Ir without moments, none an oxide, fluoride or chloride, HSE06 missed the measured gap by 0.3 eV on average, either way."}, "notes": ["HSE06's band edges were sought on its k-mesh, at points where the ground state's bands lie at or near their edges, and where its own levels pointed to a narrower gap. So a place that symmetry doesn't fix is usually taken from those bands, and is only rough.", "Coordinates of k are in the reciprocal axes of the conventional cell."], "structure": {"cell": {"a": 4.3, "c": 13.319}, "sites": [["Cs", "2a", 0, 0, 0], ["K", "2a", 0, 0, 0.2632], ["Pd", "2a", 0, 0, 0.6476], ["H", "2a", 0, 0, 0.5196], ["H", "2a", 0, 0, 0.7731]], "relaxed_in": "r²SCAN", "starting_structure": "a calculated one from the Open Quantum Materials Database"}, "values": {"band_gap_eV": 1.75, "gap_type": "indirect", "valence_top_at": "zone-boundary point k = (0.5, 0.5, 0.5)", "conduction_bottom_at": "near k = (0.47, 0, 0)", "least_direct_gap_eV": 2.03, "least_direct_gap_at": "near k = (0.49, 0, 0)", "band_gap_with_spin_orbit_eV": 1.73}, "ground_state": {"method": "r²SCAN", "program": "dft", "energy_above_hull_meV_per_atom": 28, "band_gap_eV": 1.37, "magnetic_order": "none"}, "notes_on_the_results": {"notes": ["The gap with spin–orbit coupling is HSE06's, less the 0.02 eV that the coupling takes from the gap in r²SCAN on this structure."]}, "run_times": {"this_property": ["HSE06 single point with band energies (5 atoms, 147 k-points, bands at 6 k-points): 9 s on 16 vCPUs (AMD EPYC).", "r²SCAN+SOC single point with band energies (5 atoms, 72 k-points, with a search for the band edges over many further k-points): 18 s on 16 vCPUs (Intel Xeon).", "Together these used 7.2 vCPU-minutes.", "Of these, the runs added for a study of the band edges with spin–orbit coupling (methods run: r²SCAN+SOC) used 4.8 vCPU-minutes.", "A calculation may also rest on runs that weren't added for it."]}}